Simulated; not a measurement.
{"formula": "Y3Mg3Zn2Ga", "space_group": "P-62m", "property": "relaxed structure and formation energy", "method": {"name": "r²SCAN", "program": "dft", "known_error": "On alloys and other crystals with few anions or none in our tests, it missed measured formation enthalpies by 0.05 eV per atom and volumes by 1.5% on average. Its competing phases and elements may have used any of our builds. Put on one zero, their energies agreed within 0.13 meV per atom in nine of ten, but about one magnetic run in fifty ended in another state."}, "notes": ["A learned potential took the relaxation's first steps, and DFT finished it. No distortion of lower symmetry was looked for, except any that an order of spins or orbitals brings, so the crystal may be unstable against one.", "The hull is built from a list of measured and predicted phases of these elements, in the same method. Most of those were relaxed by a learned potential and then loosely by DFT, which in a few left the potential's cell as it was.", "In our tests the cohesive energies of 22 transition metals missed by 0.4 eV per atom on average, and a compound carries its elements' errors in proportion.", "The states at the Fermi level are averaged over about 0.1 eV.", "Our list of phases has no other structure of this formula, so none was compared."], "structure": {"cell": {"a": 7.391, "c": 4.317}, "sites": [["Y", "3f", 0.4158, 0, 0], ["Mg", "3g", 0.7575, 0, 0.5], ["Zn", "2d", "1/3", "2/3", 0.5], ["Ga", "1a", 0, 0, 0]], "relaxed_in": "r²SCAN", "before_relaxation": {"source": "a calculated one from the Open Quantum Materials Database", "space_group": "P-62m", "cell": {"a": 7.583, "c": 4.125}, "sites": [["Y", "3f", 0.4128, 0, 0], ["Mg", "3g", 0.7526, 0, 0.5], ["Zn", "2d", "1/3", "2/3", 0.5], ["Ga", "1a", 0, 0, 0]]}}, "values": {"formation_energy_eV_per_atom": -0.375, "energy_above_hull_meV_per_atom": 42, "cohesive_energy_eV_per_atom": 2.96, "band_gap_eV": 0.0, "states_at_fermi_level_per_eV_per_atom": 0.63, "unenhanced_sommerfeld_coefficient_mJ_per_K2_per_mol_of_atoms": 1.49, "density_g_per_cm3": 4.39, "volume_Å3_per_atom": 22.69, "magnetic_order": "none", "dimensions_of_bonding": 3, "is_polar": false, "nearest_neighbours_Å": {"Mg–Ga": 2.81, "Mg–Zn": 2.86, "Y–Ga": 3.07}, "neighbours": {"Y": "1 Ga at 3.07 Å, 4 Zn at 3.10 Å and 6 Mg (2 at 3.32 and 4 at 3.44 Å)", "Mg": "2 Ga at 2.81 Å, 2 Zn at 2.86 Å, 2 Mg at 3.10 Å and 6 Y (2 at 3.32 and 4 at 3.44 Å)", "Zn": "3 Mg at 2.86 Å and 6 Y at 3.10 Å", "Ga": "6 Mg at 2.81 Å and 3 Y at 3.07 Å"}, "shortest_distances_of_other_pairs_Å": {"Y–Y": 3.85}, "lowest_mixture_of_other_formulas": [{"formula": "YMgZn", "space_group": "P-62m", "share_of_atoms": 0.5, "formation_energy_eV_per_atom": -0.317, "structure_is_from": "the Materials Project"}, {"formula": "Y3Mg3ZnGa2", "space_group": "P-62m", "share_of_atoms": 0.5, "formation_energy_eV_per_atom": -0.518, "structure_is_from": "OQMD"}], "energy_above_that_mixture_meV_per_atom": 42}, "notes_on_the_results": {"notes": ["The formation energy is relative to hcp Y (ferromagnetic in r²SCAN, unlike the real metal; the moments lower that metal by about 40 meV per Y atom), hcp Mg, hcp Zn and α-Ga.", "No lower state came from starting with parallel or opposed spins."]}, "run_times": {"relaxation_and_ground_state": ["The learned potential PET-MAD, first guess at the structure, which DFT may not use (9 atoms): 10 s on 4 vCPUs (AMD EPYC).", "r²SCAN single point, 9 runs: from 9 s (9 atoms, 200 k-points, light settings) to 26 s (9 atoms, 200 k-points, spin-polarised, light settings) on 4 vCPUs (AMD EPYC), summing to 2.5 min.", "r²SCAN single point, 3 runs (18 atoms, 144 k-points, spin-polarised, light settings): 17 to 24 s each on 16 vCPUs (AMD EPYC), summing to 58 s.", "r²SCAN relaxation (9 atoms, 225 k-points, 6 steps): 21 s on 4 vCPUs (AMD EPYC).", "r²SCAN single point with band energies (9 atoms, 243 k-points, bands at 116 k-points): 10 s on 16 vCPUs (AMD EPYC).", "Together these used 30 vCPU-minutes."]}}